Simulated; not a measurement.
{"material": "amorphous SiO₂/largely crystalline HfO₂ with an oxide layer of Zr, at 3.6×10¹⁴ cations/cm²", "family": "thinner and thicker dipole layers between amorphous silica and largely crystalline hafnia", "design": {"dopant": "Zr", "codopant": null, "share": 50, "cations": 4}, "added_cations_1e14_per_cm2": {"Zr": 3.63}, "method": "Learned potentials made this structure. NEP89 quenched the two films, and PET-MAD relaxed them, and then, with every mass set to 25 u, melted the middle of the stack at 5000 K, held it at 3200 K for 4.5 ps, cooled it to 1400 K in 9 ps and then to 100 K, and relaxed it. r²SCAN at 500 eV (PAW, Γ point, dipole correction) then relaxed it for up to 12 steps, towards 0.12 eV/Å. Atoms tagged 0 stayed where the potentials put them, and those tagged 2 moved as one body. The undoped stacks' and crystalline oxides' values were calculated beforehand in the DFT code, with the same PAW files. A threshold shift is the vacuum step of a blank, which is the same stack with a layer of HfO₂, less this stack's. The blank's layer has as many cations as this one. What HSE06 adds to the blank is taken from a blank with eight. No cell was tested for whether bonds still join the silica to the hafnia.", "check_against_measurements": "At this dose the method failed its check. With La, Al and Y, mean shifts from the blank were 0.165 V off, where predicting no shift gives 0.166, though the three came out in the measured order. From the stack with no layer, which wasn't the check's zero, they were 0.05 V off. The measured values were interpolated or scaled from other doses, and the other elements and quantities are unchecked at this one. No measured shift was compared for Zr.", "limits": "There is no silicon channel, gate metal or fixed charge, and the layer was put at the interface by hand. The potentials have no explicit long-range electrostatics. PET-MAD's energies favour large dipoles more than r²SCAN's do, so it probably exaggerates differences between layers. The slab's free faces can set its gap. The melt's height is fixed by an assumed volume for each oxide, which the added thickness mostly repeats.", "note": "This is one small glass. Its step scatters from glass to glass by 0.6 to 1.2 V, depending on the layer, so only the mean of many is a prediction. A state's shares are as the DFT code divides it among the atoms, and another division would give other shares.", "zero_of_the_shifts": "The blank only adds HfO₂ to HfO₂, which should shift nothing, yet its vacuum step lies 0.21 ± 0.05 V from that of the stack with no layer, for an unknown cause. So the zero of these shifts is unsure by about that much, and those from the blank were mostly more negative than the measured ones. This layer's mean shift is negative from the blank and positive from the stack with no layer, so the calculation doesn't show which way it moves a threshold.", "threshold_shift_of_all_cells_V": {"mean": -0.005, "standard_error": 0.066, "cells": 126, "mean_from_the_stack_with_no_layer": 0.207}, "r2SCAN": {"vacuum_step_hafnia_less_silica_eV": -0.762, "slab_gap_eV": 3.885, "highest_filled_state_shares": {"O": 0.93, "Si": 0.0, "Hf": 0.06, "Zr": 0.01}, "lowest_empty_state_shares": {"O": 0.48, "Si": 0.0, "Hf": 0.51, "Zr": 0.01}, "threshold_shift_V": -1.229, "largest_force_left_eV_per_angstrom": 0.25, "dopants": {"Zr": {"effective_coordination_number": 5.63, "oxygen_bond_angstrom": 2.101, "share_of_its_oxygens_on_Si": 0.1, "share_of_its_oxygens_on_Hf": 1.0}}, "Si_O_Si_bridges": 44, "oxygens_on_one_Si": 8, "O_O_bonds": 0}, "structure_from_the_learned_potentials": {"cell_angstrom": [10.5, 10.5, 28.0], "elements": "O O O Si O O O Si Si Si O O O O Si O O O O O O O O O O Si Si O O O Si Si O Si O O Si O O O Si Si Si O Si O O Si O O O O O O O O Si O Si O O Si Si O Si O Si Si O Si O O O Hf O O Hf O O Hf O O O Hf O O Hf Hf Hf O O Hf Hf O O O Hf Hf O O O O O O O Hf O Hf Hf Hf O O O O O O O Hf O O Hf O O Hf O Hf O O O Hf Hf O Hf O O O O O O O O Hf Hf O O Zr O Zr O O O Zr O Zr O O", "tags": "100111011010110110000010100110101110001000001010011100100010110000110111221221111112122221112211212222122111121212221111221121111111212112222121111111111111", "positions_angstrom": [[5.428, 3.396, 10.291], [8.244, 7.063, 5.21], [1.873, 1.411, 7.029], [2.399, 5.189, 11.18], [0.992, 5.662, 11.868], [2.634, 6.376, 10.121], [1.326, 9.439, 7.298], [7.643, 6.02, 11.029], [9.536, 2.678, 9.611], [7.905, 9.722, 8.505], [7.259, 4.564, 11.767], [9.821, 8.393, 6.488], [6.679, 7.278, 11.406], [1.139, 2.696, 13.173], [4.308, 3.884, 6.418], [1.416, 0.409, 11.71], [3.52, 5.185, 12.324], [9.495, 9.501, 8.835], [7.973, 9.884, 5.294], [5.726, 4.216, 5.695], [7.394, 2.097, 5.562], [3.8, 10.243, 7.523], [6.626, 2.109, 12.291], [7.485, 3.846, 7.611], [7.379, 5.779, 9.447], [7.238, 3.66, 5.998], [0.405, 1.994, 6.778], [10.337, 2.219, 10.91], [9.135, 6.511, 11.31], [1.698, 5.361, 7.765], [4.246, 8.803, 13.022], [2.68, 9.256, 8.146], [2.775, 3.867, 10.281], [1.794, 9.454, 11.188], [7.933, 2.431, 10.014], [7.784, 0.582, 7.624], [1.443, 4.853, 6.234], [3.001, 4.612, 5.724], [6.3, 3.842, 16.377], [8.394, 4.509, 5.22], [8.338, 4.94, 8.469], [3.43, 1.327, 7.418], [1.965, 6.646, 8.704], [0.536, 7.417, 8.761], [6.814, 8.896, 11.365], [4.382, 4.26, 8.022], [9.503, 4.29, 9.404], [0.031, 8.687, 7.891], [7.431, 8.528, 7.466], [2.432, 9.615, 9.713], [9.865, 0.743, 13.229], [2.854, 8.908, 12.29], [0.649, 3.451, 6.141], [0.347, 5.81, 5.431], [7.078, 9.556, 9.9], [4.195, 2.248, 6.331], [9.213, 5.822, 5.746], [9.158, 5.789, 7.373], [3.74, 5.796, 13.788], [9.852, 1.128, 5.898], [4.618, 9.806, 14.292], [0.416, 1.552, 12.307], [8.248, 0.815, 6.07], [3.086, 7.684, 8.085], [8.273, 8.459, 6.051], [10.147, 2.132, 8.174], [0.041, 7.014, 11.962], [4.081, 3.403, 9.39], [3.798, 1.894, 8.891], [6.83, 3.081, 11.022], [0.641, 8.318, 11.166], [4.938, 4.987, 14.47], [9.334, 1.012, 20.514], [5.41, 9.848, 21.215], [8.711, 8.197, 15.446], [4.136, 2.706, 22.413], [5.609, 6.169, 20.903], [10.391, 4.983, 14.747], [9.704, 7.897, 20.089], [2.371, 4.008, 18.767], [1.746, 6.111, 18.913], [5.354, 0.583, 16.915], [7.701, 0.23, 14.841], [3.03, 7.732, 22.159], [3.964, 4.74, 17.342], [1.242, 4.382, 20.72], [5.503, 2.636, 20.872], [7.963, 0.969, 22.051], [0.572, 6.378, 20.702], [7.759, 9.509, 12.512], [8.914, 4.583, 17.114], [9.067, 1.596, 15.717], [2.789, 4.385, 22.022], [3.59, 9.686, 22.608], [8.967, 3.804, 20.106], [7.324, 6.882, 19.965], [0.171, 2.58, 20.98], [1.545, 1.16, 17.524], [6.209, 8.117, 21.704], [7.058, 5.956, 22.4], [3.996, 4.289, 20.377], [6.524, 4.354, 20.496], [5.945, 2.579, 18.705], [8.924, 9.49, 22.013], [1.335, 8.327, 21.25], [1.365, 3.65, 14.933], [8.942, 7.15, 17.679], [6.259, 0.627, 13.624], [7.613, 3.961, 18.358], [8.184, 7.591, 21.574], [3.078, 2.671, 15.444], [9.332, 2.639, 22.532], [6.049, 7.992, 16.612], [1.658, 2.715, 22.585], [1.76, 6.14, 22.464], [1.314, 0.723, 21.044], [0.47, 2.147, 16.11], [9.917, 8.853, 17.092], [10.209, 7.675, 13.385], [6.5, 5.774, 18.06], [10.421, 9.819, 20.451], [4.063, 7.759, 20.501], [0.627, 7.405, 16.358], [6.762, 3.885, 14.355], [6.347, 0.026, 22.79], [7.197, 7.887, 18.244], [0.445, 10.122, 18.469], [2.707, 10.144, 16.846], [8.216, 9.698, 17.946], [2.097, 6.265, 16.846], [4.612, 2.65, 16.621], [5.966, 9.375, 19.155], [8.096, 4.282, 21.898], [1.451, 4.377, 16.992], [6.627, 0.908, 20.486], [0.945, 2.496, 19.021], [8.446, 2.96, 14.482], [6.857, 2.721, 22.381], [9.488, 6.015, 21.91], [4.013, 0.91, 20.537], [4.214, 5.997, 22.422], [9.26, 9.378, 13.974], [2.889, 1.105, 22.183], [8.179, 1.945, 17.478], [3.204, 2.226, 18.072], [9.182, 6.078, 15.787], [10.162, 10.272, 15.68], [5.448, 5.934, 16.406], [2.471, 5.586, 14.758], [4.343, 7.321, 13.626], [3.736, 7.354, 16.494], [6.769, 0.647, 18.367], [5.601, 2.123, 14.677], [4.388, 9.329, 16.365], [7.307, 5.735, 15.005], [5.364, 9.44, 11.977]]}, "structure_after_r2SCAN": {"cell_angstrom": [10.5, 10.5, 28.0], "elements": "O O O Si O O O Si Si Si O O O O Si O O O O O O O O O O Si Si O O O Si Si O Si O O Si O O O Si Si Si O Si O O Si O O O O O O O O Si O Si O O Si Si O Si O Si Si O Si O O O Hf O O Hf O O Hf O O O Hf O O Hf Hf Hf O O Hf Hf O O O Hf Hf O O O O O O O Hf O Hf Hf Hf O O O O O O O Hf O O Hf O O Hf O Hf O O O Hf Hf O Hf O O O O O O O O Hf Hf O O Zr O Zr O O O Zr O Zr O O", "tags": "100111011010110110000010100110101110001000001010011100100010110000110111221221111112122221112211212222122111121212221111221121111111212112222121111111111111", "positions_angstrom": [[5.478, 3.384, 10.268], [8.244, 7.063, 5.21], [1.873, 1.411, 7.029], [2.485, 5.166, 11.164], [1.082, 5.59, 11.874], [2.653, 6.357, 10.101], [1.326, 9.439, 7.298], [7.712, 6.022, 11.019], [9.581, 2.72, 9.605], [7.905, 9.722, 8.505], [7.329, 4.54, 11.743], [9.821, 8.393, 6.488], [6.78, 7.29, 11.426], [1.445, 2.662, 13.07], [4.308, 3.884, 6.418], [1.358, 0.427, 11.495], [3.693, 5.209, 12.214], [9.495, 9.501, 8.835], [7.973, 9.884, 5.294], [5.726, 4.216, 5.695], [7.394, 2.097, 5.562], [3.8, 10.243, 7.523], [6.732, 2.011, 12.194], [7.485, 3.846, 7.611], [7.388, 5.783, 9.447], [7.238, 3.66, 5.998], [0.405, 1.994, 6.778], [10.385, 2.362, 10.929], [9.236, 6.466, 11.242], [1.698, 5.361, 7.765], [4.384, 8.952, 13.108], [2.68, 9.256, 8.146], [2.819, 3.84, 10.274], [1.903, 9.463, 11.225], [7.982, 2.446, 9.95], [7.784, 0.582, 7.624], [1.443, 4.853, 6.234], [3.001, 4.612, 5.724], [6.708, 3.943, 16.184], [8.394, 4.509, 5.22], [8.338, 4.94, 8.469], [3.43, 1.327, 7.418], [1.965, 6.646, 8.704], [0.536, 7.417, 8.761], [6.893, 8.917, 11.38], [4.382, 4.26, 8.022], [9.532, 4.323, 9.379], [0.031, 8.687, 7.891], [7.431, 8.528, 7.466], [2.518, 9.545, 9.735], [10.025, 0.829, 13.216], [2.962, 9.208, 12.432], [0.649, 3.451, 6.141], [0.347, 5.81, 5.431], [7.095, 9.56, 9.897], [4.195, 2.248, 6.331], [9.213, 5.822, 5.746], [9.158, 5.789, 7.373], [4.032, 5.857, 13.64], [9.852, 1.128, 5.898], [4.871, 9.838, 14.393], [0.546, 1.615, 12.24], [8.248, 0.815, 6.07], [3.086, 7.684, 8.085], [8.273, 8.459, 6.051], [10.147, 2.132, 8.174], [0.121, 6.923, 11.982], [4.122, 3.39, 9.387], [3.798, 1.894, 8.891], [6.88, 3.037, 10.984], [0.813, 8.256, 11.307], [5.307, 5.124, 14.255], [9.773, 1.094, 20.282], [5.85, 9.93, 20.983], [8.94, 8.328, 15.469], [4.576, 2.788, 22.18], [6.049, 6.251, 20.67], [10.773, 4.951, 14.592], [10.149, 7.97, 19.872], [2.798, 4.093, 18.587], [2.173, 6.226, 18.712], [5.839, 0.74, 16.663], [7.943, 0.274, 14.771], [3.469, 7.813, 21.927], [4.37, 4.77, 17.14], [1.681, 4.464, 20.487], [5.943, 2.718, 20.64], [8.403, 1.051, 21.818], [1.012, 6.46, 20.47], [7.931, 9.482, 12.458], [9.318, 4.7, 16.868], [9.437, 1.654, 15.4], [3.229, 4.467, 21.79], [4.03, 9.768, 22.375], [9.408, 3.891, 19.874], [7.721, 7.057, 19.713], [0.611, 2.662, 20.747], [2.097, 1.336, 17.257], [6.648, 8.199, 21.472], [7.498, 6.038, 22.168], [4.435, 4.371, 20.145], [6.964, 4.436, 20.263], [6.38, 2.656, 18.489], [9.363, 9.572, 21.781], [1.775, 8.408, 21.017], [1.72, 3.659, 14.84], [9.473, 7.174, 17.501], [6.387, 0.672, 13.693], [8.057, 4.045, 18.103], [8.624, 7.672, 21.342], [3.29, 2.423, 15.565], [9.772, 2.721, 22.3], [6.493, 7.974, 16.341], [2.098, 2.797, 22.352], [2.2, 6.222, 22.231], [1.753, 0.805, 20.812], [0.751, 2.225, 15.953], [10.409, 8.96, 16.96], [10.19, 7.492, 13.423], [6.923, 5.837, 17.861], [10.86, 9.901, 20.219], [4.503, 7.841, 20.269], [1.052, 7.525, 16.076], [7.102, 3.983, 14.145], [6.787, 0.108, 22.558], [7.707, 7.91, 17.924], [0.882, 10.224, 18.263], [3.165, 10.163, 16.917], [8.681, 9.743, 17.936], [2.476, 6.367, 16.674], [5.03, 2.739, 16.526], [6.135, 9.453, 18.585], [8.535, 4.364, 21.666], [1.852, 4.45, 16.839], [7.066, 0.99, 20.254], [1.396, 2.574, 18.8], [8.75, 3.022, 14.214], [7.297, 2.803, 22.148], [9.928, 6.097, 21.678], [4.453, 0.992, 20.304], [4.654, 6.079, 22.189], [9.414, 9.382, 13.914], [3.328, 1.187, 21.951], [8.568, 2.035, 17.197], [3.707, 2.326, 18.043], [9.592, 6.196, 15.532], [10.508, 10.286, 15.468], [5.829, 6.0, 16.224], [2.835, 5.58, 14.67], [4.468, 7.406, 13.476], [4.152, 7.405, 16.466], [7.252, 0.758, 18.114], [5.815, 2.311, 14.538], [4.9, 9.365, 16.743], [7.727, 5.799, 14.766], [5.48, 9.509, 11.994]]}, "run_times": ["melt and quench of 2 cells with the learned potential PET-MAD, 64 runs (156 atoms): 1,876 to 5,556 s each on 4 vCPUs (AMD EPYC, Intel Xeon).", "r²SCAN relaxation, 128 runs (156 atoms): 100 to 693 s each on 16 vCPUs (AMD EPYC, Intel Xeon).", "HSE06 single point, 4 runs (156 atoms): 367 to 879 s each on 16 vCPUs (AMD EPYC, Intel Xeon)."]}